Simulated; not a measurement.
{"formula": "CuAl3As2Se2", "space_group": "P-4m2", "property": "point defect", "of": {"defect": "Mg on Cu's site"}, "method": {"name": "r²SCAN supercell at one k-point, searched from several starting structures in PBEsol, corrected for its size, and set against HSE06's band edges", "program": "VASP 6.6.1, with our DFT code for the band edges and the permittivity, and pydefect 0.10.1 for the correction", "known_error": "Twenty donors' levels were 0.15 eV from measured ones on average, but the seven deeper than 0.1 eV were 0.4 off and the worst 1.4; formation energies were 0.5 eV off for Schottky and Frenkel pairs, nearly all in halides, and a like calculation of neutral oxygen vacancies was 0.8 eV off."}, "notes": ["Charges from +1 to −1 were calculated, in a supercell of 64 atoms whose images lie 11.2 Å apart. There, at one mean-value k-point, away from Γ, VASP relaxed eleven defect structures with PBEsol, and then, with r²SCAN, the best at each charge that the defect held. A relaxation stops, often at its first step in the second functional, once it is predicted to gain under 4 meV more in the first or 8 meV in the second, and that gain is counted. One that runs out of steps may have up to 50 meV left. The size correction (after Kumagai and Oba) uses a static permittivity of 9.4 to 9.7 by axis.", "Only the nearest neighbours are listed, so longer bonds may be left out.", "The remaining notes are on the crystal's structure and ground state.", "r²SCAN puts Cu's and Ag's filled d levels too high, so such a compound's gap is typically 0.6 to 1.1 eV too narrow, and can close."], "structure": {"cell": {"a": 3.972, "c": 11.271}, "sites": [["Cu", "1a", 0, 0, 0], ["Al", "1d", 0, 0, 0.5], ["Al", "2f", 0.5, 0.5, 0.2469], ["As", "2g", 0, 0.5, 0.3728], ["Se", "2g", 0, 0.5, 0.8779]], "relaxed_in": "r²SCAN", "starting_structure": "a calculated one, made by putting other elements into a structure from the Materials Project or the Crystallography Open Database and relaxing it with the learned potential PET-OMat"}, "values": {"host_band_gap_eV": 2.03, "stable_charges": [1, 0], "transition_levels": [{"charges": "+1/0", "above_valence_band_eV": 1.98, "below_conduction_band_eV": 0.05, "kind": "shallow donor"}], "formation_energy_with_fermi_level_at_valence_band_top_eV": {"+1": -0.34, "0": 1.64, "-1": 4.13}, "formation_energy_with_fermi_level_in_mid_gap_eV": 0.67, "growth_for_these_energies": {"favours_the_defect": "most", "chemical_potentials_from_elements_at_0_K_eV": {"Mg": -2.15, "Cu": 0.0}, "in_equilibrium_with": ["the phases into which the crystal would decompose, in its place", "elemental Cu", "solid CuAlSe₂ from the Materials Project", "solid MgAl₂Se₄ (structure by analogy)"]}}, "ground_state": {"method": "r²SCAN", "program": "our DFT code", "energy_above_hull_meV_per_atom": 10, "magnetic_order": "none"}, "notes_on_the_results": {"notes": ["Aligned by the mean electrostatic potential, HSE06's valence-band top lies 0.62 eV below r²SCAN's, and its conduction-band bottom 0.02 eV above r²SCAN's, whose gap is 1.39 eV with the supercell's settings. Unless it is said below, a deep level stays put while those edges move, so its depth changes by that edge's shift.", "The level (+1/0) is shallow: no deeper state of its electron was found by a search that began in PBEsol, and a hydrogen-like model with a calculated band mass of 0.35 free-electron masses binds it by roughly 0.051 eV. No negative state was found to be stable in the gap (though the crossing (+1/−1) lies only 0.21 eV inside the conduction band).", "At a charge of +1, it has 4 Se at 2.52 Å, where Cu had 4 Se at 2.42 Å.", "At a charge of −1 it or the atoms near it can rearrange, but the best such structure that was found misses being stable by 0.46 eV where it comes nearest: it has 4 Se at 2.51 to 2.74 Å, where Cu had 4 Se at 2.42 Å, and lies 0.4 Å off the site, and 2 Al atoms have moved 0.7 Å towards the defect's site.", "These energies put the crystal 10 meV per atom above its competing phases of other formulas, which is within the functional's error, so it is taken as level with them, which narrows the chemical potentials' range or fixes them.", "At a charge of −1 the extra electrons spread widely from each of the search's usual starting structures that settled in PBEsol, whose conduction band lies too low. So four distorted starting structures were relaxed again at a k-point where that band lies 0.40 eV higher. The lowest structure that kept those electrons localised was relaxed in r²SCAN at the usual k-point, and kept them there too.", "With the Fermi level less than 0.34 eV above the valence-band top its energy is below zero, so it would form until it had pushed the Fermi level back."]}, "run_times": {"this_property": ["Our DFT code, r²SCAN single point (8 atoms, 50 k-points): 8 s on 4 vCPUs (AMD EPYC).", "Our DFT code, HSE06 single point with band energies (8 atoms, 147 k-points, bands at 3 k-points): 88 s on 16 vCPUs (AMD EPYC).", "Our DFT code, r²SCAN single point with band energies (8 atoms, 150 k-points, bands at 4 k-points): 13 s on 4 vCPUs (AMD EPYC).", "Our DFT code, r²SCAN DFPT Γ-point phonons, permittivity and Born charges with their ground state (8 atoms, 128 k-points, further k-points of its own for the field's response): 41 s on 16 vCPUs (AMD EPYC).", "pydefect, finite-size charge corrections, 11 runs: 2 to 3 s each on 4 vCPUs (AMD EPYC), summing to 23 s.", "Its runs, timed or not, include those on the perfect crystal, and any on an element, but not those behind its hull of competing phases."]}}